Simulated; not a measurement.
{"series": "Ions by the loss of OSiMe3 from MMe3(OSiMe3), in the gas", "what_changes": "the central atom, M", "about": "These values are gathered from the members' own records, and the series may have further members that aren't given here. A pair of members is compared in the methods that have both. The methods disagree on it if two put it in opposite orders, each by more than any stated margin, and it's otherwise too close to tell if one is within that margin. Signs are counted likewise. A percentage is null where the mean size is within the margin. Agreement between methods doesn't show that they're right.", "quantities": [{"quantity": "the threshold at 0 K of dissociative attachment, with the electron on what is lost, in eV", "methods_and_checks": ["A threshold is the least energy that an electron has to bring for the parts at rest, with no barrier or resonance calculated, and a negative one means that the step gives out energy. Single points in PySCF, in a triple-zeta basis with diffuse functions (quadruple zeta for CCSD(T)), on ωB97X-D3(BJ) structures, with a shared spin–orbit shift and, unless the value is vertical, zero-point energy. A member may never have been made. Each ion has the lowest form that any start reached. Other isomers weren't searched for, and may lie lower. Thresholds of attachment aren't checked against measurements."], "members": [{"member": "e⁻ + GeMe3(OSiMe3) → GeMe3 + OSiMe3⁻", "ωB97M-V": 1.88, "PBE0-D3(BJ)": 1.87, "r²SCAN-D4": 1.77, "B2GP-PLYP-D3(BJ)": 1.95}, {"member": "e⁻ + SnMe3(OSiMe3) → SnMe3 + OSiMe3⁻", "ωB97M-V": 1.45, "PBE0-D3(BJ)": 1.43, "r²SCAN-D4": 1.33, "B2GP-PLYP-D3(BJ)": 1.49}], "agreement": {"margin": 0.05, "all methods": {"on_each_member's_sign": {"agree": 2, "disagree": 0}, "on_each_pair's_order": {"agree": 1, "disagree": 0}}, "PBE0-D3(BJ) against ωB97M-V": {"on_each_member's_sign": {"agree": 2, "disagree": 0}, "on_each_pair's_order": {"agree": 1, "disagree": 0}, "mean_difference": -0.015, "mean_absolute_difference_as_percent_of_the_mean_size": 0.9, "mean_absolute_difference_in_changes_between_members_as_percent_of_their_mean_size": 2.3}, "r²SCAN-D4 against ωB97M-V": {"on_each_member's_sign": {"agree": 2, "disagree": 0}, "on_each_pair's_order": {"agree": 1, "disagree": 0}, "mean_difference": -0.115, "mean_absolute_difference_as_percent_of_the_mean_size": 6.9, "mean_absolute_difference_in_changes_between_members_as_percent_of_their_mean_size": 2.3}, "B2GP-PLYP-D3(BJ) against ωB97M-V": {"on_each_member's_sign": {"agree": 2, "disagree": 0}, "on_each_pair's_order": {"agree": 1, "disagree": 0}, "mean_difference": 0.055, "mean_absolute_difference_as_percent_of_the_mean_size": 3.3, "mean_absolute_difference_in_changes_between_members_as_percent_of_their_mean_size": 7.0}}}, {"quantity": "the threshold at 0 K of dissociative ionisation, in eV", "methods_and_checks": ["A threshold is the least energy that an electron has to bring for the parts at rest, with no barrier or resonance calculated, and a negative one means that the step gives out energy. Single points in PySCF, in a triple-zeta basis with diffuse functions (quadruple zeta for CCSD(T)), on ωB97X-D3(BJ) structures, with a shared spin–orbit shift and, unless the value is vertical, zero-point energy. A member may never have been made. Each ion has the lowest form that any start reached. Other isomers weren't searched for, and may lie lower. The check that follows covers only the members that are marked as within it. On 16 measured thresholds of dissociative ionisation (of halomethanes, three hydrides and three carbonyls), ωB97M-V is off by a mean of 0.25 eV (2.1%), which passes the limit of 3% that was set beforehand, as do its trends."], "members": [{"member": "e⁻ + GeMe3(OSiMe3) → GeMe3⁺ + OSiMe3 + 2 e⁻", "ωB97M-V": 11.01, "PBE0-D3(BJ)": 10.87, "r²SCAN-D4": 10.9, "B2GP-PLYP-D3(BJ)": 11.16}, {"member": "e⁻ + SnMe3(OSiMe3) → SnMe3⁺ + OSiMe3 + 2 e⁻", "ωB97M-V": 10.64, "PBE0-D3(BJ)": 10.46, "r²SCAN-D4": 10.51, "B2GP-PLYP-D3(BJ)": 10.74}], "agreement": {"margin": 0.05, "all methods": {"on_each_member's_sign": {"agree": 2, "disagree": 0}, "on_each_pair's_order": {"agree": 1, "disagree": 0}}, "PBE0-D3(BJ) against ωB97M-V": {"on_each_member's_sign": {"agree": 2, "disagree": 0}, "on_each_pair's_order": {"agree": 1, "disagree": 0}, "mean_difference": -0.16, "mean_absolute_difference_as_percent_of_the_mean_size": 1.5, "mean_absolute_difference_in_changes_between_members_as_percent_of_their_mean_size": 10.8}, "r²SCAN-D4 against ωB97M-V": {"on_each_member's_sign": {"agree": 2, "disagree": 0}, "on_each_pair's_order": {"agree": 1, "disagree": 0}, "mean_difference": -0.12, "mean_absolute_difference_as_percent_of_the_mean_size": 1.1, "mean_absolute_difference_in_changes_between_members_as_percent_of_their_mean_size": 5.4}, "B2GP-PLYP-D3(BJ) against ωB97M-V": {"on_each_member's_sign": {"agree": 2, "disagree": 0}, "on_each_pair's_order": {"agree": 1, "disagree": 0}, "mean_difference": 0.125, "mean_absolute_difference_as_percent_of_the_mean_size": 1.2, "mean_absolute_difference_in_changes_between_members_as_percent_of_their_mean_size": 13.5}}}, {"quantity": "the threshold at 0 K of dissociative attachment, with the electron on what remains, in eV", "methods_and_checks": ["A threshold is the least energy that an electron has to bring for the parts at rest, with no barrier or resonance calculated, and a negative one means that the step gives out energy. Single points in PySCF, in a triple-zeta basis with diffuse functions (quadruple zeta for CCSD(T)), on ωB97X-D3(BJ) structures, with a shared spin–orbit shift and, unless the value is vertical, zero-point energy. A member may never have been made. Each ion has the lowest form that any start reached. Other isomers weren't searched for, and may lie lower. Thresholds of attachment aren't checked against measurements."], "members": [{"member": "e⁻ + GeMe3(OSiMe3) → GeMe3⁻ + OSiMe3", "ωB97M-V": 3.56, "PBE0-D3(BJ)": 3.51, "r²SCAN-D4": 3.41, "B2GP-PLYP-D3(BJ)": 3.75}, {"member": "e⁻ + SnMe3(OSiMe3) → SnMe3⁻ + OSiMe3", "ωB97M-V": 2.78, "PBE0-D3(BJ)": 2.7, "r²SCAN-D4": 2.59, "B2GP-PLYP-D3(BJ)": 2.89}], "agreement": {"margin": 0.05, "all methods": {"on_each_member's_sign": {"agree": 2, "disagree": 0}, "on_each_pair's_order": {"agree": 1, "disagree": 0}}, "PBE0-D3(BJ) against ωB97M-V": {"on_each_member's_sign": {"agree": 2, "disagree": 0}, "on_each_pair's_order": {"agree": 1, "disagree": 0}, "mean_difference": -0.065, "mean_absolute_difference_as_percent_of_the_mean_size": 2.1, "mean_absolute_difference_in_changes_between_members_as_percent_of_their_mean_size": 3.8}, "r²SCAN-D4 against ωB97M-V": {"on_each_member's_sign": {"agree": 2, "disagree": 0}, "on_each_pair's_order": {"agree": 1, "disagree": 0}, "mean_difference": -0.17, "mean_absolute_difference_as_percent_of_the_mean_size": 5.4, "mean_absolute_difference_in_changes_between_members_as_percent_of_their_mean_size": 5.1}, "B2GP-PLYP-D3(BJ) against ωB97M-V": {"on_each_member's_sign": {"agree": 2, "disagree": 0}, "on_each_pair's_order": {"agree": 1, "disagree": 0}, "mean_difference": 0.15, "mean_absolute_difference_as_percent_of_the_mean_size": 4.7, "mean_absolute_difference_in_changes_between_members_as_percent_of_their_mean_size": 10.3}}}]}